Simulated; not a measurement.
{"title": "I* + H* → HI(g), at neighbouring atoms of two dimers in one row (Ge–I and Ge–H) on otherwise H-covered Si(001)-2×1", "sort": "recombinative desorption", "process": "epitaxy on Si from the vapour, or its doping, pretreatment or contamination", "equation": "I* + H* → HI(g)", "surface": "H-covered Si(001)-2×1: rows of dimers, eight to a cell. Each dangling bond bears H, except at the reacting site. The site is neighbouring atoms of two dimers in one row (Ge and Ge), of which the first bears I and the second H. In the equation, * marks a group on the surface.", "series": [{"series": "recombinative desorption, as the reaction changes (crystal: Si; face: (001)-2×1; cover of the other sites: H; site: neighbouring atoms of two dimers in one row; site's atoms: Ge and Ge)", "what_changes": "the reaction", "here": "I* + H* → HI(g), at neighbouring atoms of two dimers in one row (Ge–I and Ge–H)"}, {"series": "recombinative desorption, as the site's atoms change (reaction: I* + H* → HI(g); crystal: Si; face: (001)-2×1; cover of the other sites: H; site: neighbouring atoms of two dimers in one row)", "what_changes": "the site's atoms", "here": "at neighbouring atoms of two dimers in one row (Ge–I and Ge–H)"}, {"series": "recombinative desorption, as the site changes (reaction: I* + H* → HI(g); crystal: Si; face: (001)-2×1; cover of the other sites: H; site's atoms: Ge and Ge)", "what_changes": "the site", "here": "at neighbouring atoms of two dimers in one row (Ge–I and Ge–H)"}, {"series": "recombinative desorption, as the cover of the other sites changes (reaction: I* + H* → HI(g); crystal: Si; face: (001)-2×1; at neighbouring atoms of two dimers in one row (Ge–I and Ge–H))", "what_changes": "the cover of the other sites", "here": "H"}], "method": {"slab": "The slab has 7 atomic layers, and was built at the bulk's r²SCAN+rVV10 lattice constants. Its lowest two layers are held, as is the underside's ending of H. The top's reconstruction and cover were chosen, and weren't tested against others. For this record DFT relaxed all but the 64 held atoms of the slab's 160 (Ge₂Si₁₁₀H₄₇I), in a periodic cell of 15.37 by 15.37 Å at 90° (2.36 nm²) that is 25 Å high.", "dft": "Plane-wave PAW DFT in our DFT code, with a cutoff of 510 eV (around which the plane waves fade out), the single k-point (0.25, 0.25), Gaussian smearing of 0.02 eV and a dipole correction. Each gas is one molecule in a box, at the same cutoff. Structures were converged on r²SCAN+rVV10's own forces, to 0.03 eV/Å unless a doubt says otherwise, by our optimiser, in which a learned potential only chooses the next point. Each energy is then a single point with a search for lower electronic states, magnetic ones included. The values in HSE06-D3(BJ), rev-vdW-DF2 and RPBE are such single points on r²SCAN+rVV10's structures, and not those methods' own minima or saddles. RPBE has no dispersion term, so can put a state that dispersion binds, as it does a large adsorbed molecule, far too high.", "search": "Paths were searched with the potential PET-MAD (PET-MAD-S 1.6, learned from r²SCAN without spin), with D3(BJ) added. From 1 choice of reacting atoms it relaxed 80 poses with the bonds half made, tried to climb from 1 of them to saddles, and drove the bonds from 10 other starts, and found 10 paths, repeats included. One of the lowest paths was then tried in DFT. A lower path, or another reaction altogether, may exist.", "zero_point_terms": "They are harmonic, from the vibrations of 11 atoms at and around the reacting bonds, with all the others held. Each is for r²SCAN+rVV10's own states, and needn't suit a method whose value is between others."}, "known_errors": ["This sort of step missed our check against measurements. Against 6 measured barriers to the desorption of H₂ from Si, Ge and diamond, and of HCl and HBr from Ge, with zero-point terms added and the lowest of our mechanisms for each, r²SCAN+rVV10 was off by 0.33 eV on average (15% of their mean size), and too high in 4. On the same structures the error was 0.34 eV (15%) in HSE06-D3(BJ), 0.43 eV (19%) in rev-vdW-DF2, 0.49 eV (21%) in RPBE. Of 8 differences over 0.3 eV between those cases, r²SCAN+rVV10 had the right sign in 8, and was off by 0.63 eV (39%) on average. Most of the references rest on desorption peaks with an assumed prefactor, and are uncertain by about 15%. The largest misses, on diamond, are each for one mechanism. ", "In 94 random steps of this kind, a second search with two to four times the tries found a path more than 0.1 eV lower, or one with no barrier, in 6, where barriers averaged 1.0 eV. Six slower ones hadn't ended, and neither search can find a mechanism that wasn't among its routes.", "On our structures, mostly of non-metals, VASP's single points repeated 133 of r²SCAN+rVV10's barriers to 0.008 eV on average (1% of their mean size), and 159 reaction energies to 0.012 eV (1%). A finer k-mesh moved such values by under 0.01 eV on average (under 1%), and by 0.17 eV at most.", "Energies are electronic ones, extrapolated to no smearing, with no zero-point, thermal or entropy terms and no spin–orbit coupling. They hold for this slab and coverage, and the slab's size wasn't varied for this case."], "reacting_bonds": {"site_and_mechanism": "the two groups join and leave", "bonds_to_form": ["I159–H160"], "bonds_to_break": ["Ge15–H160"], "bonds_free_to_break_or_stay": ["Ge11–I159"]}, "outcome": "No saddle was found. The atoms were dragged into the product's bonding, and fell out of it when they were let go. So as far as it was followed, the step needs only the rise to the products apart. The rest of the way to the gas wasn't calculated.", "values": [{"quantity": "rise with no saddle", "definition": "The energy of the products apart less that of the surface before the step. r²SCAN+rVV10 found no saddle on the way. The other methods didn't test for one.", "eV": {"r²SCAN+rVV10": 2.71, "HSE06-D3(BJ)": 2.85, "rev-vdW-DF2": 2.55, "RPBE": 2.14}, "agreement": "The slab's 3 methods with dispersion span 0.30 eV, or 11% of r²SCAN+rVV10's value.", "zero_point_term_to_add_eV": {"r²SCAN+rVV10": -0.08}}, {"quantity": "reaction energy", "definition": "The energy of the products apart less that of the surface before the step. It's negative where the step releases energy. The surface after is the lowest of 3 relaxed forms.", "eV": {"r²SCAN+rVV10": 2.71, "HSE06-D3(BJ)": 2.85, "rev-vdW-DF2": 2.55, "RPBE": 2.14}, "agreement": "The slab's 3 methods with dispersion agree on the sign, and span 0.30 eV, or 11% of r²SCAN+rVV10's value. RPBE, without dispersion, has the same sign as r²SCAN+rVV10.", "zero_point_term_to_add_eV": {"r²SCAN+rVV10": -0.08}}], "states": {"about": "All of these are r²SCAN+rVV10's, unless a key names another method. An atom's number is its place in the cell, and a bonded neighbour is any atom within about 1.3 times the sum of the covalent radii, which at a saddle can be a mere contact. Energies count from the surface before the step, with any arriving gas far away. Stiff vibrations are the harmonic ones above 1300 cm⁻¹, of the atoms around the reacting bonds alone. Bader's charges are left out where their basins were doubtful, and on a slab with covalent bonds between like atoms, where their signs can mislead. Löwdin's are on another scale, and are too positive by the electrons that their orbitals miss, as their mean shows. Atoms' moments are Hirshfeld's. A slab's gap and edges are those of the whole thin slab at its k-points, surface states and underside included, so they aren't the material's own. Those points omit Γ, so they can overstate even the slab's gap, and serve only to compare states. Where a molecule has no bound empty level, its LUMO is a state of its box. The dipole is the whole cell's, and is positive where its positive end is on top.", "in_order": [{"state": "the surface before the step", "is": "a minimum", "energy_eV": 0.0, "lengths_Å": {"I159–H160": 3.97, "Ge15–H160": 1.53, "Ge11–I159": 2.56}, "stiff_vibrations_per_cm": [2078, 2163, 2171], "bonded_neighbours_Å": {"Ge11": "Si27 2.39, Si23 2.39, Si12 2.45, I159 2.56", "Ge15": "H160 1.53, Si27 2.39, Si31 2.39, Si16 2.45", "I159": "Ge11 2.56", "H160": "Ge15 1.53"}, "loewdin_charges_e": {"Ge11": 0.07, "Ge15": 0.03, "I159": -0.14, "H160": 0.0, "mean of all atoms": 0.04}, "gap_eV": {"r²SCAN+rVV10": 1.98, "HSE06-D3(BJ)": 2.44}, "band_edges_from_the_vacuum_eV": {"r²SCAN+rVV10": {"highest_filled": -5.51, "lowest_empty": -3.53}, "HSE06-D3(BJ)": {"highest_filled": -5.77, "lowest_empty": -3.33}}, "dipole_e_Å": 0.01}, {"state": "the path's start", "is": "a minimum", "energy_eV": 0.0, "lengths_Å": {"I159–H160": 3.96, "Ge15–H160": 1.53, "Ge11–I159": 2.56}}, {"state": "the path's end", "is": "no minimum, but the point to which the atoms were dragged", "energy_eV": 2.55, "lengths_Å": {"I159–H160": 1.61, "Ge15–H160": 3.79, "Ge11–I159": 4.0}}, {"state": "the surface after the step", "is": "a minimum", "stiff_vibrations_per_cm": [2158, 2161], "bonded_neighbours_Å": {"Ge11": "Si27 2.38, Si23 2.39, Si12 2.46", "Ge15": "Si27 2.38, Si31 2.39, Si16 2.45"}, "loewdin_charges_e": {"Ge11": -0.05, "Ge15": -0.05, "mean of all atoms": 0.04}, "moments_muB": {"cell": 0.0, "Ge15": -0.51, "Ge11": 0.51}, "gap_eV": {"r²SCAN+rVV10": 1.06, "HSE06-D3(BJ)": 1.41}, "band_edges_from_the_vacuum_eV": {"r²SCAN+rVV10": {"highest_filled": -5.12, "lowest_empty": -4.06}, "HSE06-D3(BJ)": {"highest_filled": -5.28, "lowest_empty": -3.87}}, "dipole_e_Å": 0.19}, {"state": "the leaving gas", "is": "a molecule of HI", "lengths_Å": {"I159–H160": 1.61}, "stiff_vibrations_per_cm": [2322], "bonded_neighbours_Å": {"I159": "H160 1.61", "H160": "I159 1.61"}, "loewdin_charges_e": {"I159": -0.04, "H160": 0.11, "mean of all atoms": 0.04}, "homo_lumo_gap_eV": {"r²SCAN+rVV10": 5.62, "HSE06-D3(BJ)": 6.19}}]}, "structures": {"about": "Positions in Å of the reacting groups and the atoms that hold them, with the vacuum along +z. The slab is periodic in its plane, so two bonded atoms may be printed a cell apart. The minima and saddles are r²SCAN+rVV10's.", "the path's start": "Ge11 8.41 7.67 14.95; Si12 10.87 7.68 15.00; Ge15 8.40 11.55 15.03; Si16 10.84 11.53 15.00; Si23 7.78 5.71 13.74; Si27 7.78 9.64 13.74; Si31 7.79 13.48 13.76; I159 7.41 7.68 17.31; H160 7.84 11.53 16.46", "the surface after the step": "Ge11 8.41 7.67 15.00; Si12 10.86 7.68 14.99; Ge15 8.41 11.55 15.00; Si16 10.86 11.54 14.99; Si23 7.79 5.73 13.75; Si27 7.76 9.61 13.78; Si31 7.79 13.49 13.75"}, "run_times": ["relaxations with the learned potential PET-MAD and D3(BJ) (160 atoms): 35 s on 8 vCPUs (AMD EPYC).", "search for the step's paths with the learned potential PET-MAD and D3(BJ) (160 atoms): 575 s on 16 vCPUs (Intel Xeon).", "r²SCAN+rVV10 relaxation in our DFT code, with the learned potential PET-MAD choosing the steps, 4 runs (158 to 160 atoms): 56 to 203 s each on 16 vCPUs (AMD EPYC).", "r²SCAN+rVV10 single point in our DFT code, with a search for lower electronic states, 7 runs (158 to 160 atoms): 117 to 369 s each on 16 vCPUs (AMD EPYC).", "r²SCAN+rVV10 search for saddles and their ends in our DFT code, with the learned potential PET-MAD choosing the steps (160 atoms): 2,475 s on 16 vCPUs (AMD EPYC).", "r²SCAN+rVV10 relaxation of a molecule in our DFT code, with the learned potential PET-MAD choosing the steps (2 atoms): 40 s on 8 vCPUs (Intel Xeon).", "r²SCAN+rVV10 single point of a molecule in our DFT code, with a search for lower electronic states (2 atoms): 64 s on 8 vCPUs (Intel Xeon).", "rev-vdW-DF2 single point of a molecule in our DFT code, with a search for lower electronic states (2 atoms): 69 s on 8 vCPUs (Intel Xeon).", "RPBE single point of a molecule in our DFT code, with a search for lower electronic states (2 atoms): 40 s on 8 vCPUs (Intel Xeon).", "HSE06-D3(BJ) single point of a molecule in our DFT code, with a search for lower electronic states (2 atoms): 88 s on 8 vCPUs (Intel Xeon).", "rev-vdW-DF2 single point in our DFT code, with a search for lower electronic states, 2 runs (158 to 160 atoms): 509 to 578 s each on 16 vCPUs (Intel Xeon).", "RPBE single point in our DFT code, with a search for lower electronic states, 2 runs (158 to 160 atoms): 145 to 302 s each on 16 vCPUs (AMD EPYC, Intel Xeon).", "HSE06-D3(BJ) single point in our DFT code, with a search for lower electronic states, 2 runs (158 to 160 atoms): 978 to 1,694 s each on 16 vCPUs (Intel Xeon).", "r²SCAN+rVV10 force constants by finite differences in our DFT code, 2 runs (158 to 160 atoms): 2,279 to 3,710 s each on 16 vCPUs (AMD EPYC, Intel Xeon).", "r²SCAN+rVV10 force constants by finite differences in our DFT code (2 atoms): 140 s on 8 vCPUs (Intel Xeon)."]}